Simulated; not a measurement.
{"formula": "MoSi2", "space_group": "I4/mmm", "property": "surface energy and work function", "of": {"face": "(1 1 0)", "termination": "MoSi2, with MoSi2 at 2.26 Å beneath it as cut"}, "method": {"name": "r²SCAN on a slab", "program": "dft", "known_error": "In our r²SCAN tests, work functions were 0.2 eV too low on average and up to 0.7 (37 faces of 16 crystals), and five elements' mean surface energies within 21% of measurement; compounds' are untested."}, "notes": ["The surface stress is rough: in our test on one face of a metal, it went from 0.8 to 1.9 N/m with the mesh and the thickness.", "The cut breaks 22.6 Mo–Si (2.60 Å), 11.3 Mo–Mo (3.20 Å) and 11.3 Si–Si (2.63 Å) bonds per nm², for the two new faces together.", "The slab is bare and stoichiometric. A learned potential (PET-OMat) chose its cut and starting positions, from which r²SCAN relaxed it. A reconstruction may have been missed, and no other thickness was tried."], "values": {"surface_energy_J_per_m2": 2.3, "work_function_eV": 4.09, "tensile_surface_stress_averaged_over_directions_N_per_m": 2.3, "outer_atoms_move_out_from_slab_middle_A": {"Mo": -0.09, "Si": -0.01}}, "measured": ["Measured on MoSi2 (I4/mmm): work function 4.73 eV.", "Measured on MoSi2 (I4/mmm): work function 4.5 eV (approximate mid-value of reported values)."], "structure": {"cell": {"a": 3.202, "c": 7.819}, "sites": [["Mo", "2a", 0, 0, 0], ["Si", "4e", 0, 0, 0.3353]], "relaxed_in": "r²SCAN", "starting_structure": "a measured one from the Crystallography Open Database", "slab": {"atoms": 21, "thickness_A": 15.8, "surface_cell": {"a": 4.52, "b": 4.52, "gamma": 119.8}}}, "ground_state": {"method": "r²SCAN", "program": "dft", "energy_above_hull_meV_per_atom": 0, "magnetic_order": "none"}, "run_times": {"this_property": ["The learned potential PET-OMat, first guess at the structure, which DFT may not use (3 atoms): 10 s on 4 vCPUs (AMD EPYC).", "The learned potential PET-OMat, screening and relaxations of candidate slabs, 3 runs (at most 112 atoms): from 17 s (1 face) to 70 s (12 faces) on 16 vCPUs (AMD EPYC), summing to 1.8 min.", "r²SCAN relaxation in a fixed cell, 3 runs (cell with vacuum): from 12 s (12 atoms, 144 k-points, 4 steps) to 64 s (21 atoms, 64 k-points, 5 steps) on 16 vCPUs, summing to 97 s.", "r²SCAN single point, 2 runs (cell with vacuum): 9 s (15 atoms, 289 k-points) and 27 s (21 atoms, 144 k-points) on 16 vCPUs.", "r²SCAN single point, 4 runs: from 5 s (3 atoms, 17×17×17 k-mesh) to 16 s (3 atoms, 6,358 k-points) on 4 vCPUs (AMD EPYC), summing to 43 s.", "Together these used 67 vCPU-minutes.", "These runs were for 3 cuts of its faces together."]}}